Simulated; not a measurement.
{"formula": "TlHg2Br5", "space_group": "Cmcm", "property": "orbital make-up of the electronic states", "method": {"name": "r²SCAN+rVV10, with Löwdin's projections of the states", "program": "our DFT code", "known_error": "In our tests on 61 crystals, our DFT code and VASP agreed within 0.05 eV on a centre and 1 point on a share nine times in ten, but another choice of orbitals often changes a share by 10 to 60% of itself, and typically moves a centre by 0.1 eV, or by 0.3 for an early metal's d and 0.7 for a metal's p."}, "notes": ["Our DFT code projects the states on free atoms' orbitals, made orthogonal by Löwdin's method, and our own script averages over energy, so counts and shares are approximate.", "A shell's centre is the mean energy of the middle 80% of its filled states, over all its element's atoms, and its marks are the means around their 10% and 90% points. Its count includes its share of the bonds, so a formally empty shell has one too.", "Energies are from the valence-band top, and states are counted down to −17 eV. A shell may have gaps between its marks, so its centre is a mean and needn't be a level. Weight in a distant band can pull a mark far out, and the centre too.", "The shares of the highest filled and the lowest empty state are means over any states that are degenerate with them. Those within 0.3 eV can differ, since a flatter band nearby can outweigh that state.", "These states are calculated without spin–orbit coupling, which would split Br 4p, Hg 5d and Tl 6p.", "The remaining notes are on the crystal's structure and ground state.", "Without spin–orbit coupling, the gap in r²SCAN+rVV10 of a halide of Tl or Pb is typically about 10% too narrow."], "caution": "Some of these results are doubtful; see the notes after them.", "structure": {"cell": {"a": 5.949, "b": 11.751, "c": 14.544}, "sites": [["Tl", "4c", 0, 0.4781, 0.25], ["Hg", "8f", 0, 0.16, 0.5659], ["Br", "4c", 0, 0.7418, 0.25], ["Br", "8f", 0, 0.0409, 0.1289], ["Br", "8f", 0, 0.3488, 0.0224]], "relaxed_in": "r²SCAN+rVV10", "starting_structure": "a calculated one from the Alexandria database"}, "values": {"filled_shells": {"Tl 6s": {"electrons_per_atom": 2.0, "centre_eV": -3.51, "lower_mark_eV": -4.4, "upper_mark_eV": -0.6}, "Tl 6p": {"electrons_per_atom": 0.8, "centre_eV": null, "lower_mark_eV": null, "upper_mark_eV": -0.7}, "Hg 5d": {"electrons_per_atom": 9.9, "centre_eV": -5.79, "lower_mark_eV": -6.4, "upper_mark_eV": -4.6}, "Br 4p": {"electrons_per_atom": 5.5, "centre_eV": -1.64, "lower_mark_eV": -4.2, "upper_mark_eV": -0.4}}, "shares_within_0.3_eV_of_the_valence_band_top_percent": {"Br 4p": 88, "Hg 5d": 8, "Tl 6s": 2, "Tl 6p": 1, "the rest": 1}, "shares_within_0.3_eV_of_the_conduction_band_bottom_percent": {"Br 4p": 37, "Tl 6p": 7, "Hg 5d": 2, "the rest": 53}, "shares_of_the_highest_filled_state_percent": {"Br 4p": 90, "Hg 5d": 8, "the rest": 1}, "shares_of_the_lowest_empty_state_percent": {"Br 4p": 33, "Tl 6p": 10, "Hg 5d": 2, "the rest": 54}}, "ground_state": {"method": "r²SCAN+rVV10", "program": "our DFT code", "energy_above_hull_meV_per_atom": 34, "magnetic_order": "none"}, "notes_on_the_results": {"notes": ["Part of Tl 6p lies far down, among the s bands, which pull its lower mark down to −14.2 eV, and can pull its centre too, which comes out at −4.02 eV, so neither is given as a value.", "The rest of the states lies in shells that aren't named, such as most elements' outer s, or in no orbital, as between the atoms. At the conduction-band bottom it is so large that the named shells are a poor description. Most metals' empty p shells aren't projected on, so their neighbours' counts and shares take in part of that weight.", "The remaining notes are on the crystal's structure and ground state.", "The crystal's relaxation moved far from the starting structure."]}, "run_times": {"this_property": ["Our DFT code, r²SCAN+rVV10 single point with density of states (16 atoms, 75 k-points, 484-point k-mesh for the density of states): 26 s on 16 vCPUs (AMD EPYC)."]}}